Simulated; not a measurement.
{"formula": "CaLa2Au", "space_group": "Cmcm", "property": "orbital make-up of the electronic states", "method": {"name": "r²SCAN, with Löwdin's projections of the states", "program": "our DFT code", "known_error": "In our tests on 61 crystals, our DFT code and VASP agreed within 0.05 eV on a centre and 1 point on a share nine times in ten, but another choice of orbitals often changes a share by 10 to 60% of itself, and typically moves a centre by 0.1 eV, or by 0.3 for an early metal's d and 0.7 for a metal's p."}, "notes": ["Our DFT code projects the states on free atoms' orbitals, made orthogonal by Löwdin's method, and our own script averages over energy, so counts and shares are approximate.", "A shell's centre is the mean energy of the middle 80% of its filled states, over all its element's atoms, and its marks are the means around their 10% and 90% points. Its count includes its share of the bonds, so a formally empty shell has one too.", "Energies are from the Fermi level, and states are counted down to −12 eV, or −17 for La 5d. A shell may have gaps between its marks, so its centre is a mean and needn't be a level. Weight in a distant band can pull a mark far out, and the centre too.", "Densities of states are of both spins, and are converged to about 5%, except beside narrow peaks and in dips. Those at the Fermi level are averaged over about 0.1 eV, so beside a steep edge they take in its tail.", "The rest of the states lies in shells that aren't named, such as most elements' outer s, or in no orbital, as between the atoms. Most metals' empty p shells aren't projected on, so their neighbours' counts and shares take in part of that weight.", "The empty d shell of Ca is projected on for the shares, and not for the counts.", "The d shells of Ca and La are wide enough to take in part of the neighbours' states, so their weight in the filled states and at the Fermi level can be too high.", "The f shell of La is empty in the free atom, so its count is mixed in from other states, and its weight in the filled states and at the Fermi level depends much on the projection.", "These states are calculated without spin–orbit coupling, which would split Au 5d."], "structure": {"cell": {"a": 4.969, "b": 12.409, "c": 8.515}, "sites": [["Ca", "4c", 0, 0.0486, 0.25], ["La", "8f", 0, 0.3564, 0.0397], ["Au", "4c", 0, 0.7857, 0.25]], "relaxed_in": "r²SCAN", "starting_structure": "a calculated one from the Alexandria database"}, "values": {"filled_shells": {"La 5d": {"electrons_per_atom": 2.6, "centre_eV": -1.25, "lower_mark_eV": -4.7, "upper_mark_eV": -0.2}, "La 4f": {"electrons_per_atom": 0.1, "centre_eV": -1.54, "lower_mark_eV": -5.1, "upper_mark_eV": -0.1}, "Au 5d": {"electrons_per_atom": 9.5, "centre_eV": -5.04, "lower_mark_eV": -5.2, "upper_mark_eV": -4.9}}, "states_at_the_fermi_level_per_eV_per_atom": 0.94, "mean_states_per_eV_per_atom_in_ranges_from_the_fermi_level": {"−1.5 to 0 eV": 0.88, "−0.3 to 0 eV": 0.93, "0 to 0.3 eV": 0.89, "0 to 1.5 eV": 1.43}, "shares_at_the_fermi_level_percent": {"La 5d": 60, "Ca 3d": 15, "La 4f": 6, "Au 5d": 2, "the rest": 18}, "states_at_the_fermi_level_per_eV_per_atom_of_its_element": {"Ca 3d": 0.56, "La 5d": 1.13, "La 4f": 0.11, "Au 5d": 0.071}}, "ground_state": {"method": "r²SCAN", "program": "our DFT code", "energy_above_hull_meV_per_atom": 65, "magnetic_order": "none"}, "notes_on_the_results": {"notes": ["Within 1.5 eV of the Fermi level the density of states, per eV and atom and averaged over about 0.1 eV, is highest (2.46) at the upper end of that range. Within 1.5 eV of the Fermi level it is lowest (0.34) at −1.35 eV."]}, "run_times": {"this_property": ["Our DFT code, r²SCAN single point with density of states, 2 runs (8 atoms, 256 k-points, 1,568-point k-mesh for the density of states): 34 s each on 16 vCPUs (AMD EPYC).", "Of these, the runs added for the analysis of the shells (methods run: r²SCAN) used 9.1 vCPU-minutes.", "Of these, the runs added for the analysis of the Fermi level (methods run: r²SCAN) used 9.1 vCPU-minutes.", "A calculation may also rest on runs that weren't added for it."]}}